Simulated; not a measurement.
{"formula": "Cs2AgBiBr6", "space_group": "Fm-3m", "property": "an insulator's gap by self-consistent GW, with excitons in the screening", "method": {"name": "QSGW with the vertex, starting from the crystal as relaxed in r²SCAN+rVV10", "program": "VASP 6.6.1; our DFT code", "as_run": ["QSGW with the vertex, by VASP on top of our DFT code's G₀W₀, on the structure that r²SCAN+rVV10 relaxed in our DFT code, without spin–orbit coupling or phonons. Starting from HSE06, the levels and orbitals are iterated in both G and the screening, first plainly and then with the attraction between electrons and holes in the screening."], "in_general": "Quasiparticle self-consistent GW, with a vertex that adds the attraction between electrons and holes to its screening, and so removes most of plain QSGW's excess. A like method missed measured gaps by 0.3 eV on average over 101 crystals (Großmann and colleagues, 2025). Spin–orbit coupling and phonons, which both narrow gaps, are left out. Our DFT code calculates the first step and VASP the further cycles. Our own scripts extrapolate the first step in plane waves and k-points, add the cycles' change, corrected for their coarse mesh, and interpolate onto denser bands.", "caveats": ["The vertex's step is from 4 k-points, with 38 filled bands and 65 empty ones. The numerical error is about ±0.32 eV, its largest part from the vertex's bands and cycles."]}, "notes": ["QSGW with the vertex, by VASP on top of our DFT code's G₀W₀, on the structure that r²SCAN+rVV10 relaxed in our DFT code, without spin–orbit coupling or phonons. Starting from HSE06, the levels and orbitals are iterated in both G and the screening, first plainly and then with the attraction between electrons and holes in the screening.", "The attraction between electrons and holes makes the electrons screen more strongly, and that is what narrows the gap.", "Spin–orbit coupling on Bi can narrow the gap by tenths of an eV or more where its p or d states form a band edge, above all a degenerate one."], "structure": {"cell": {"a": 11.236}, "sites": [["Cs", "8c", 0.25, 0.25, 0.25], ["Ag", "4a", 0, 0, 0], ["Bi", "4b", 0.5, 0.5, 0.5], ["Br", "24e", 0.2472, 0, 0]], "relaxed_in": "r²SCAN+rVV10", "starting_structure": "a calculated one from the Materials Project"}, "values": {"band_gap_by_QSGW_with_the_vertex_in_eV": null, "least_direct_gap_by_QSGW_with_the_vertex_in_eV": null}, "notes_on_the_results": {"notes": ["Band gap by QSGW with the vertex: not settled. It is roughly 2.9 eV, but the error is too large to count it.", "Between the two edge states HSE06 gives a gap of 2.07 eV, one step of GW from it gives 2.85, QSGW gives 3.35 and QSGW with the vertex gives 2.93."]}, "run_times": {"this_calculation": ["Our DFT code, G₀W₀@HSE06 quasiparticle energies with their ground state, 2 runs (10 atoms, 852 bands, 100 eV screening cutoff): 16 min (2×2×2 k-mesh) and 46 min (16 k-points) on 4 vCPUs.", "Our DFT code, G₀W₀@r²SCAN quasiparticle energies with their ground state, 3 runs (10 atoms, 1 k-point): from 66 s (852 bands, 100 eV screening cutoff) to 9.1 min (1,788 bands, 165 eV screening cutoff) on 4 vCPUs (Intel Xeon), summing to 12 min.", "Our DFT code, G₀W₀@r²SCAN quasiparticle energies with their ground state (10 atoms, 1 k-point, 3,457 bands, 260 eV screening cutoff): 8.7 min on 16 vCPUs (Intel Xeon).", "Our DFT code, r²SCAN+rVV10 single point with band energies (10 atoms, 3×3×3 k-mesh, bands at 1 k-point): 25 s on 4 vCPUs (Intel Xeon)."]}}